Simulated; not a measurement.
{"formula": "Sm2(C13H7O5N)2(C2O4)·4H2O", "space_group": "P-1", "property": "a calculation that gave no result", "of": {"calculation": "the study of a defect", "settings": {"put": "vacancy", "on": "Sm", "light": true}}, "method": {"name": "the study of a defect, for the crystal as relaxed in r²SCAN+rVV10", "program": "VASP 6.6.1"}, "notes": ["The remaining notes are on the crystal's structure and ground state.", "Sm is calculated as trivalent, with its 4f electrons held in the core, so their moment and levels are left out. Its PAW file is pslibrary's, regenerated with an added f projector that was set by agreement with VASP.", "Sm's empty 4f level may really lie below the conduction band, and narrow the gap.", "The gap in r²SCAN+rVV10 is usually too narrow, unless a real 4f level lies inside it."], "structure": {"cell": {"a": 7.218, "b": 8.42, "c": 11.875, "alpha": 74.45, "beta": 87.19, "gamma": 85.75}, "sites": [["N", "2i", 0.0102, 0.2074, 0.0659], ["H", "2i", 0.0885, 0.1143, 0.5622], ["H", "2i", 0.062, 0.1008, 0.3551], ["H", "2i", 0.1059, 0.3753, 0.8492], ["H", "2i", 0.0941, 0.305, 0.5313], ["H", "2i", 0.1387, 0.7251, 0.7969], ["H", "2i", 0.1827, 0.1319, 0.9399], ["H", "2i", 0.2072, 0.1582, 0.7176], ["H", "2i", 0.3635, 0.7515, 0.9133], ["H", "2i", 0.3937, 0.9537, 0.0837], ["H", "2i", 0.4152, 0.1343, 0.7429], ["H", "2i", 0.4283, 0.385, 0.9261], ["Sm", "2i", 0.3007, 0.6888, 0.496], ["C", "2i", 0.0217, 0.8007, 0.8186], ["C", "2i", 0.0424, 0.6273, 0.1324], ["C", "2i", 0.073, 0.4833, 0.3416], ["C", "2i", 0.0903, 0.1015, 0.2648], ["C", "2i", 0.1145, 0.7014, 0.0218], ["C", "2i", 0.1618, 0.1215, 0.0326], ["C", "2i", 0.1603, 0.5584, 0.2243], ["C", "2i", 0.2401, 0.9983, 0.235], ["C", "2i", 0.2774, 0.0229, 0.1128], ["C", "2i", 0.3058, 0.6946, -0.0004], ["C", "2i", 0.3535, 0.5572, 0.2048], ["C", "2i", 0.4066, 0.0429, 0.5148], ["C", "2i", 0.4228, 0.62, 0.0911], ["C", "2i", 0.4885, 0.4799, 0.3], ["O", "2i", 0.0178, 0.2132, 0.5733], ["O", "2i", 0.0844, 0.5714, 0.655], ["O", "2i", 0.164, 0.478, 0.4311], ["O", "2i", 0.2652, 0.9584, 0.5345], ["O", "2i", 0.2924, 0.1203, 0.7811], ["O", "2i", 0.335, 0.89, 0.3094], ["O", "2i", 0.4071, 0.1898, 0.517], ["O", "2i", 0.4284, 0.6546, 0.7011], ["O", "2i", 0.4819, 0.4464, 0.6218]], "relaxed_in": "r²SCAN+rVV10", "starting_structure": "a measured one from the Crystallography Open Database"}, "ground_state": {"method": "r²SCAN+rVV10", "program": "our DFT code", "energy_above_hull_meV_per_atom": 171, "magnetic_order_without_4f_moments": "none"}, "notes_on_the_results": {"notes": ["Its levels aren't settled, since at a charge of +3, +1 and −1 a run didn't finish or didn't settle."]}, "run_times": {"this_calculation": ["Our DFT code, r²SCAN single point, 2 runs (72 atoms): 28 s (18 k-points) and 67 s (72 k-points) on 16 vCPUs (Intel Xeon).", "Our DFT code, r²SCAN single point with band energies, 4 runs (72 atoms): from 26 s (18 k-points, bands at 15 k-points) to 76 s (18 k-points, bands at 96 k-points) on 16 vCPUs (Intel Xeon), summing to 3.5 min.", "Our DFT code, HSE06 single point with band energies (72 atoms, 12 k-points, bands at 4 k-points): 6.2 min on 32 vCPUs (Intel Xeon).", "Our DFT code, r²SCAN DFPT Γ-point phonons, permittivity and Born charges with their ground state (72 atoms, 18 k-points, 144-point k-mesh for the field's response in a reduced basis): 4.4 h on 16 vCPUs (Intel Xeon).", "pydefect, finite-size charge corrections, 2 runs: 2 to 3 s each on 4 vCPUs (AMD EPYC)."]}}